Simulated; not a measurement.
{"formula": "ZnCo4O8", "space_group": "C2/m", "property": "effective masses", "method": {"name": "r²SCAN+U without spin–orbit coupling or phonons, as the bare bands' conductivity masses, averaged over each edge's carriers at 300 K", "program": "The DFT code and BoltzTraP2 26.3.1"}, "notes": ["A carrier's mass is the harmonic mean over directions.", "The distance to the next band is the least at one k-point, among the states within 0.1 eV of the edge.", "The moments are held in their order, which a real crystal may have lost at 300 K. Another order, even of nearly the same energy, can halve or double a heavy mass.", "These masses can depend strongly on the U, and with the same U two codes differed by a quarter in one of our tests. Real carriers in such a crystal may hop as small polarons, which are left out.", "Coordinates of k are in the reciprocal axes of the conventional cell.", "The remaining notes are on the crystal's structure and ground state.", "In our tests on oxides, the gap in r²SCAN with a U missed measured ones by 0.5 eV on average, and was about as often too wide as too narrow.", "r²SCAN+U can choose the wrong magnetic order, or give one to a crystal that really has none.", "With a U, an order of the d orbitals can distort a crystal far more than it really does."], "caution": "Some of these results are doubtful; see the notes after them.", "structure": {"cell": {"a": 9.703, "b": 5.598, "c": 5.787, "beta": 122.82}, "sites": [["Zn", "2a", 0, 0, 0], ["Co", "2c", 0, 0, 0.5], ["Co", "2d", 0, 0.5, 0.5], ["Co", "4f", 0.25, 0.25, 0.5], ["O", "4i", 0.2317, 0, 0.6914], ["O", "4i", 0.2634, 0, 0.2953], ["O", "8j", 0.0216, 0.2446, 0.2958]], "relaxed_in": "r²SCAN+U (U = 2.3 eV on Co)", "starting_structure": "a calculated one from the Alexandria database"}, "values": {"electron_mass_mₑ": 6.6, "electron_masses_by_direction_mₑ": {"along b": 3.8, "at 16° from the normal to the bc plane": 8.0, "at 16° from c": 14}, "electron_density_of_states_mass_mₑ": 7.9, "effective_density_of_conduction_states_at_300_K_per_cm3": 5.5e+20, "conduction_bottom_at": "Γ", "distance_to_the_next_conduction_band_of_its_spin_eV": 0.43, "hole_mass_mₑ": 2.5, "hole_masses_by_direction_mₑ": {"at 16° from the normal to the bc plane": 1.5, "at 16° from c": 3.1, "along b": 4.5}, "hole_density_of_states_mass_mₑ": 2.6, "effective_density_of_valence_states_at_300_K_per_cm3": 1e+20, "valence_top_at": "zone-boundary point k = (1, 0, 0)", "distance_to_the_next_valence_band_of_its_spin_eV": 0.17}, "ground_state": {"method": "r²SCAN+U", "program": "dft", "energy_above_hull_meV_per_atom": 152, "magnetic_order": "antiferromagnetic"}, "notes_on_the_results": {"notes": ["The gap of these bands, 1.38 eV, is well under HSE06's, 2.35, but HSE06 can overstate the gaps of such compounds, so either may be the nearer.", "The remaining notes are on the crystal's structure and ground state.", "The crystal's relaxation began in space group R-3m with 13 atoms in the primitive cell, and didn't keep that symmetry.", "Learned potentials relaxed some other structures of this formula and put them higher, and DFT didn't calculate them, so one may still be lower."], "on_the_method": {"known_error": "We have no test on magnets or on bands as narrow as its electrons', whose masses depend strongly on the functional and the U, and whose real carriers often hop as small polarons."}}, "run_times": {"this_property": ["r²SCAN+U single point with band energies, 5 runs (13 atoms, 7×7×7 k-mesh, spin-polarised): from 97 s (bands at 226 k-points) to 2.1 min (bands at 320 k-points) on 16 vCPUs (AMD EPYC), summing to 9.1 min.", "BoltzTraP2, band interpolation and Boltzmann transport (13 atoms, 10 bands, 571 irreducible k-points): 20 s on 4 vCPUs (AMD EPYC).", "Together these used 2.5 vCPU-hours."]}}